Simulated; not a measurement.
{"formula": "Tm4PbPo4", "space_group": "C2/m", "property": "band gap", "method": {"name": "HSE06, without phonons or spin–orbit coupling", "program": "our DFT code", "known_error": "In our tests HSE06 closed several narrow gaps, of up to 0.3 eV, and an optical one of 0.75 eV. A zero can also be false where the real crystal has a lower symmetry."}, "notes": ["The calculation keeps the crystal's symmetry, so it could miss a gap that needs orbitals or charges to order, or atoms to pair.", "The remaining notes are on the crystal's structure and ground state.", "Nearly all the compounds of Po from which the hull is built are copies of like elements' compounds, so a missing competing phase is likelier than usual.", "Tm is calculated as trivalent, with its 4f electrons held in the core, so their moment and levels are left out. Its PAW file is pslibrary's, regenerated with an added f projector that was set by agreement with VASP.", "The ground state's values with spin–orbit coupling are our DFT code's without it, plus the changes that VASP finds in r²SCAN, since our DFT code can't add it with our PAW files that hold 4f electrons in the core."], "caution": "Some of these results are doubtful; see the notes after them.", "values": {"band_gap_eV": 0.0}, "structure": {"cell": {"a": 14.536, "b": 4.368, "c": 10.696, "beta": 119.98}, "sites": [["Tm", "4i", 0.1933, 0, 0.2985], ["Tm", "4i", 0.4049, 0, 0.0943], ["Pb", "2a", 0, 0, 0], ["Po", "4i", 0.1938, 0, 0.7932], ["Po", "4i", 0.4014, 0, 0.5938]], "relaxed_in": "r²SCAN+rVV10", "starting_structure": "a guess, made by putting other elements into another crystal's structure, with its cell estimated from like compounds, by learned potentials and a fit to DFT's volumes"}, "ground_state": {"method": "r²SCAN+rVV10", "program": "our DFT code", "energy_above_hull_meV_per_atom": 0, "band_gap_eV": 0.0, "band_gap_with_spin_orbit_eV": 0.0, "magnetic_order_without_4f_moments": "none"}, "notes_on_the_results": {"notes": ["The valence and conduction bands overlap, by at least 0.22 eV.", "With spin–orbit coupling a gap may open where bands touch or cross.", "The remaining notes are on the crystal's structure and ground state.", "Spin–orbit coupling takes the ground state's density of states at the Fermi level from 0.06 to 0.13 per eV per atom."]}, "run_times": {"this_property": ["Our DFT code, HSE06 single point with band energies (9 atoms, 54 k-points, bands at 6 k-points): 2.5 min on 16 vCPUs (AMD EPYC)."]}}